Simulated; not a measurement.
{"formula": "Ta2O5", "space_group": "C2/c", "property": "point defect", "of": {"defect": "Re on Ta's site"}, "method": {"name": "r²SCAN supercell at one k-point, searched from several starting structures in PBEsol, relaxed in VASP, given its energies by single points in our DFT code, corrected for its size, and set against HSE06's band edges, with VASP's changes of energy in a larger supercell of 168 atoms", "program": "VASP 6.6.1 for the supercells' structures, with our DFT code for their energies, our DFT code for the band edges and the permittivity, and pydefect 0.10.1 for the correction", "known_error": "Twenty-nine levels of Ti to Cu, nearly all in tetrahedral semiconductors, were 0.2 eV from measured ones on average, but both in gaps of over 3.5 eV were 0.8 too high; formation energies were 0.5 eV off for Schottky and Frenkel pairs, nearly all in halides, and a like calculation of neutral oxygen vacancies was 0.8 eV off; those tests had no larger supercell and no 4d or 5d guest. All those tests but the oxygen vacancies' had VASP's energies for the supercells, and not our DFT code's. The cells weren't relaxed again in our DFT code, which would usually change the energies only slightly. A capture's relaxation and emission peak are more sensitive to that."}, "notes": ["Charges from +2 to −4 were calculated, in a supercell of 70 atoms whose images lie 9.7 Å apart. There, at one mean-value k-point, away from Γ, VASP relaxed 58 defect structures with PBEsol, and then, with r²SCAN, the best at each charge that the defect held. A relaxation stops, often at its first step in the second functional, once it is predicted to gain under 4 meV more in the first or 8 meV in the second, and that gain is counted. One that runs out of steps may have up to 50 meV left. The size correction (after Kumagai and Oba) uses a static permittivity of 20 to 47 by axis.", "Spin–orbit coupling is left out, though it is strong in the 5d shell of Re, so any level or spin that involves that shell is less sure.", "The remaining notes are on the crystal's structure and ground state.", "In a wide-gap oxide of Ti, V, Nb, Ta, Mo or W, the gap in r²SCAN is typically 0 to 15% below the measured edge of absorption, by our tests."], "caution": "Some of these results are doubtful; see the notes after them.", "structure": {"cell": {"a": 12.82, "b": 4.867, "c": 5.534, "beta": 103.83}, "sites": [["Ta", "8f", 0.1403, 0.2463, 0.2653], ["O", "4e", 0, 0.1032, 0.25], ["O", "8f", 0.1103, 0.4452, 0.975], ["O", "8f", 0.2049, 0.0707, 0.6276]], "relaxed_in": "r²SCAN", "starting_structure": "a calculated one from the Open Quantum Materials Database"}, "values": {"host_band_gap_eV": 4.69, "stable_charges": [2, 1, 0, -1, -2, -3], "transition_levels": [{"charges": "+2/+1", "above_valence_band_eV": 2.58, "below_conduction_band_eV": 2.12}, {"charges": "+1/0", "above_valence_band_eV": 2.93, "below_conduction_band_eV": 1.76}, {"charges": "0/-1", "above_valence_band_eV": 3.14, "below_conduction_band_eV": 1.55}, {"charges": "-1/-2", "above_valence_band_eV": 4.24, "below_conduction_band_eV": 0.45}, {"charges": "-2/-3", "above_valence_band_eV": 4.43, "below_conduction_band_eV": 0.26}], "formation_energy_with_fermi_level_at_valence_band_top_eV": {"+2": -4.54, "+1": -1.96, "0": 0.97, "-1": 4.11, "-2": 8.36, "-3": 12.79, "-4": 17.55}, "formation_energy_with_fermi_level_in_mid_gap_eV": 0.15, "growth_for_these_energies": {"favours_the_defect": "most", "chemical_potentials_from_elements_at_0_K_eV": {"Re": -0.68, "Ta": -5.5}, "in_equilibrium_with": ["solid ReO₃ from the Materials Project", "solid ReO₂ from the Materials Project"]}, "unpaired_electrons": {"+2": 0, "+1": 1, "0": 2, "-1": 3, "-2": 2, "-3": 1}, "capture_of_a_carrier": {"charge_before": 1, "captures": "hole", "zero_phonon_line_eV": 2.58, "relaxation_energy_eV": 0.89, "mean_phonon_energy_meV": 79, "huang_rhys_factor": 11.2, "classical_barrier_to_nonradiative_capture_eV": 0.79, "emission_peak_if_radiative_eV": 1.68, "emission_width_at_300_K_eV": 0.66}}, "ground_state": {"method": "r²SCAN", "program": "our DFT code", "energy_above_hull_meV_per_atom": 0, "magnetic_order": "none"}, "notes_on_the_results": {"notes": ["Aligned by the mean electrostatic potential, HSE06's valence-band top lies 0.72 eV below r²SCAN's, and its conduction-band bottom 0.33 eV above r²SCAN's, whose gap is 3.64 eV with the supercell's settings. These values leave out spin–orbit coupling, which narrows the ground state's gap by 0.04 eV. Unless it is said below, a deep level stays put while those edges move, so its depth changes by that edge's shift.", "The formation energies and levels are from single points in our DFT code with r²SCAN, at the same k-point, on the structures that VASP relaxed: the perfect cell's and the defect's at charges of +2, +1, 0, −1, −2, −3 and −4. The elements' energies are our DFT code's too, as the chemical potentials are. The structures, the spins, the orbitals that decide which states count, the changes in the larger supercell and the relaxation that follows a capture are VASP's. So are r²SCAN's own gap and band edges above, and the energy by which the perfect crystal traps a carrier, which therefore compares only roughly with the energies here.", "With r²SCAN, VASP also relaxed the states that are stable or nearly so in a larger supercell, of 168 atoms whose images lie 12.8 Å apart, and corrected them likewise. That changed their energies by +0.10 eV at +2, +0.03 eV at +1, +0.01 eV at 0, +0.04 eV at −1, +0.09 eV at −2, +0.22 eV at −3 and +0.43 eV at −4. The results include those changes, while the structures, the relaxation that follows a capture and any other state's energy are the first cell's. Counting from the valence-band top, the first cell alone gave (+2/+1) at 2.65 eV; (+1/0) at 2.95 eV; (0/−1) at 3.11 eV; (−1/−2) at 4.20 eV; (−2/−3) at 4.31 eV; (−3/−4) at 4.55 eV. A still larger cell might move (−2/−3) and the formation energy by up to as much again, either way.", "At a charge of +2, it has 6 O at 1.75 to 2.05 Å, where Ta had 6 O at 1.84 to 2.15 Å. At a charge of +1, with one unpaired electron and 70% of the atoms' spin on one Re, it has 6 O at 1.75 to 2.06 Å, where Ta had 6 O at 1.84 to 2.15 Å. At a charge of 0, with two unpaired electrons and 78% of the atoms' spin on one Re, it has 6 O at 1.82 to 2.08 Å, where Ta had 6 O at 1.84 to 2.15 Å. At a charge of −1, with three unpaired electrons and 80% of the atoms' spin on one Re, it has 6 O at 1.92 to 2.10 Å, where Ta had 6 O at 1.84 to 2.15 Å. At a charge of −2, with two unpaired electrons and 79% of the atoms' spin on one Re, it has 6 O at 1.96 to 2.11 Å, where Ta had 6 O at 1.84 to 2.15 Å, and lies 0.3 Å off the site.", "At a charge of +1 the defect can capture a hole from the valence-band top, which frees 2.58 eV. The atoms then move, by 2.2 amu^½ Å in mass-weighted distance, and give 0.89 eV to phonons, so the emission peaks at 1.68 eV. Of that relaxation, 0.37 eV is the correction for the cell's size, mostly for the ions' polarisation beyond it. The motion and its forces are only those within the cell. By the forces that set off that motion, the phonons' mean energy is 79 meV, and so the Huang–Rhys factor is 11. That makes the band 0.63 eV wide at half its height in the cold, and 0.66 eV at 300 K. The two states' parabolas cross 0.79 eV up, which is the classical barrier to capture without light. Any error in HSE06's gap passes into these energies. Stiff modes rule the phonons' mean energy, so the Huang–Rhys factor is a lower bound. This isn't the light of a transition within Re's own d or f shells, which wasn't calculated. The hole is taken from its band's edge, though by this method it first traps itself in this crystal, by 0.51 eV, which would lower the zero-phonon line by as much. In our tests in GaN, this method's emission peaks were 0.15 to 0.9 eV too low.", "Where Re has a partly filled d or f shell, its levels are less sure, since r²SCAN misplaces such a shell. That near the conduction-band bottom, and at so high a charge, (−2/−3) may not lie in the gap at all, given the error of the correction for the cell's size.", "O₂ is taken as no richer than at 1000 K and 1 bar, and all else is at 0 K. With the Fermi level less than 2.27 eV above the valence-band top, or less than 0.58 eV below the conduction-band bottom, its energy is below zero, so it would form until it had pushed the Fermi level back.", "At a charge of −4, where it isn't stable, the last carriers may be the band's own, which only so small a cell holds near the defect. The level (−2/−3) lies inside r²SCAN's own conduction band, and would leave the gap if it moved with that edge to HSE06's. The charges 0 and −2 are stable by 0.11 eV at most, which is within this method's error, so they may not all be stable. Its structure at a charge of −3 isn't described here, and may differ by bonds that are broken or made. Each charge's spin was chosen at a k-point that splits degenerate levels, and in PBEsol unless another came close there, so a higher one may be the true one. Only the nearest neighbours are listed, so longer bonds may be left out. In such a compound of Ta, HSE06's gap may be too wide as well as too narrow, and the levels' depths err with it. The edges' error also passes into the formation energies of charged states, and of those with a shallow or localised carrier.", "This defect has settled charges or levels only in r²SCAN, so no other functional confirms them."]}, "run_times": {"this_property": ["Our DFT code, r²SCAN single point, 9 runs: from 4 s (14 atoms, 60 k-points) to 2.6 min (70 atoms, 1 k-point, spin-polarised, charged cell) on 4 vCPUs, summing to 10 min.", "Our DFT code, HSE06 single point with band energies (14 atoms, 36 k-points, bands at 7 k-points): 61 s on 16 vCPUs (AMD EPYC).", "Our DFT code, r²SCAN single point with band energies (14 atoms, 120 k-points, bands at 4 k-points): 8 s on 4 vCPUs (AMD EPYC).", "Our DFT code, r²SCAN DFPT Γ-point phonons, permittivity and Born charges with their ground state (14 atoms, 60 k-points, further k-points of its own for the field's response): 23 s on 16 vCPUs (AMD EPYC).", "pydefect, finite-size charge corrections, 56 runs: 1 to 3 s each on 4 vCPUs, summing to 2.1 min.", "Its runs, timed or not, include those on the perfect crystal, and any on an element, but not those behind its hull of competing phases."]}}